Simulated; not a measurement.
{"formula": "Sb2S3", "space_group": "Pnma", "property": "point defect", "of": {"defect": "F on S's site", "site": ["S", "4c", 0.376, 0.25, 0.5608]}, "method": {"name": "r²SCAN+rVV10 supercell at one k-point, searched from several starting structures in PBEsol, corrected for its size, and set against HSE06's band edges, with the energies of the states that are stable or nearly so from a larger supercell of 120 atoms", "program": "VASP 6.6.1, with our DFT code for the band edges and the permittivity, and pydefect 0.10.1 for the correction", "known_error": "Twenty donors' levels were 0.15 eV from measured ones on average, but the seven deeper than 0.1 eV were 0.4 off and the worst 1.4; formation energies were 0.5 eV off for Schottky and Frenkel pairs, nearly all in halides, and a like calculation of neutral oxygen vacancies was 0.8 eV off; those tests had no larger supercell."}, "notes": ["Charges from +1 to −1 were calculated, in a supercell of 60 atoms whose images lie 11.2 Å apart. There, at one mean-value k-point, away from Γ, VASP relaxed 29 defect structures with PBEsol, and then, with r²SCAN+rVV10, the best at each charge that the defect held. A relaxation stops, often at its first step in the second functional, once it is predicted to gain under 4 meV more in the first or 8 meV in the second, and that gain is counted. One that runs out of steps may have up to 50 meV left. The size correction (after Kumagai and Oba) uses a static permittivity of 11 to 123 by axis. Each of three sites of S had its own search through the charges. The numbers here are for the site S3, on which the defect costs least in r²SCAN+rVV10, to within 0.05 eV, at a charge of −1.", "Only the nearest neighbours are listed, so longer bonds may be left out. An element's sites are numbered in the order in which the structure lists them.", "The remaining notes are on the crystal's structure and ground state.", "The gap in r²SCAN+rVV10 is typically 20 to 30% too narrow, by our tests."], "caution": "Some of these results are doubtful; see the notes after them.", "values": {"host_band_gap_eV": 1.82, "stable_charges": [1, -1], "further_charges_may_be_stable": true, "transition_levels": [{"charges": "+1/-1", "above_valence_band_eV": 1.33, "below_conduction_band_eV": 0.49}], "formation_energy_with_fermi_level_at_valence_band_top_eV": {"+1": -0.56, "0": 0.84, "-1": 2.11}, "formation_energy_with_fermi_level_in_mid_gap_eV": 0.35, "growth_for_these_energies": {"favours_the_defect": "most", "chemical_potentials_from_elements_at_0_K_eV": {"F": -3.35, "S": -0.53}, "in_equilibrium_with": ["elemental Sb", "solid SbF₃ from the Materials Project"]}, "capture_of_a_carrier": {"charge_before": -1, "captures": "hole", "zero_phonon_line_eV": 1.27, "relaxation_energy_eV": 0.74, "mean_phonon_energy_meV": 14, "huang_rhys_factor": 53.8, "classical_barrier_to_nonradiative_capture_eV": 0.1, "emission_peak_if_radiative_eV": 0.53, "emission_width_at_300_K_eV": 0.47}}, "structure": {"cell": {"a": 11.479, "b": 3.842, "c": 11.215}, "sites": [["Sb", "4c", 0.0289, 0.25, 0.1732], ["Sb", "4c", 0.3526, 0.25, 0.965], ["S", "4c", 0.0496, 0.25, 0.6223], ["S", "4c", 0.2045, 0.25, 0.3091], ["S", "4c", 0.376, 0.25, 0.5608]], "relaxed_in": "r²SCAN+rVV10", "starting_structure": "a calculated one from the Materials Project"}, "ground_state": {"method": "r²SCAN+rVV10", "program": "our DFT code", "energy_above_hull_meV_per_atom": 0, "magnetic_order": "none"}, "notes_on_the_results": {"notes": ["Aligned by the mean electrostatic potential, HSE06's valence-band top lies 0.21 eV below r²SCAN+rVV10's, and its conduction-band bottom 0.17 eV above r²SCAN+rVV10's, whose gap is 1.44 eV with the supercell's settings. These values leave out spin–orbit coupling, which narrows the ground state's gap by 0.05 eV. Unless it is said below, a deep level stays put while those edges move, so its depth changes by that edge's shift.", "With r²SCAN+rVV10, VASP also relaxed the states that are stable or nearly so in a larger supercell, of 120 atoms whose images lie 16.0 Å apart, and corrected them likewise. That changed their energies by −0.16 eV at +1, −0.03 eV at 0 and −0.01 eV at −1. The results include those changes, while the structures, the relaxation that follows a capture and any other state's energy are the first cell's. Counting from the valence-band top, the first cell alone gave (+1/−1) at 1.26 eV. A still larger cell might move the formation energy by up to as much again, either way.", "The level (+1/−1) takes more than one electron at once, but there the charge 0 lies 0.06 eV higher, so near that a negative U isn't shown.", "At a charge of +1, it has 2 Sb at 2.20 to 2.36 Å, where S had 2 Sb at 2.54 Å, and lies 0.7 Å off the site. At a charge of −1, it has 1 Sb at 2.01 Å, where S had 2 Sb at 2.54 Å, and lies 1.1 Å off the site.", "At a charge of −1 the defect can capture a hole from the valence-band top, which frees 1.27 eV. The atoms then move, by 9.0 amu^½ Å in mass-weighted distance, and give 0.74 eV to phonons, so the emission peaks at 0.53 eV. Of that relaxation, 0.12 eV is the correction for the cell's size, mostly for the ions' polarisation beyond it. The motion and its forces are only those within the cell. By the forces that set off that motion, the phonons' mean energy is 14 meV, and so the Huang–Rhys factor is 54. That makes the band 0.24 eV wide at half its height in the cold, and 0.47 eV at 300 K. The two states' parabolas cross 0.10 eV up, which is the classical barrier to capture without light. Any error in HSE06's gap passes into these energies. This capture is at the level (0/−1), 1.27 eV above the valence-band top and 0.55 eV below the conduction-band bottom. That isn't among the levels above, since the state at a charge of 0 misses being stable by 0.06 eV where it comes nearest. In that state, with one unpaired electron and 59% of the atoms' spin on one Sb, it has 1 Sb at 2.00 Å, where S had 2 Sb at 2.54 Å, and lies 0.9 Å off the site. Stiff modes rule the phonons' mean energy, so the Huang–Rhys factor is a lower bound. In our tests in GaN, this method's emission peaks were 0.15 to 0.9 eV too low.", "The levels on the other sites are only for information, and are from r²SCAN+rVV10's energies in the first supercell, counted from HSE06's valence-band top. On S2 it costs 0.14 eV less in mid-gap, and has (+1/−1) at 1.55 eV. On S1 it costs 0.18 eV less in mid-gap, and has (+1/−1) at 1.39 eV.", "F₂ is taken as no richer than at 1000 K and 1 bar, and all else is at 0 K. With the Fermi level less than 0.56 eV above the valence-band top its energy is below zero, so it would form until it had pushed the Fermi level back.", "The remaining notes are on the crystal's structure and ground state.", "The crystal's relaxation began in space group Pmn2_1 with 20 atoms in the primitive cell, and ended within 0.03 Å of the higher symmetry of space group Pnma.", "Only estimates put some other structures of this formula higher, so one may still be lower. They rest partly on a stored DFT result in ABINIT's r²SCAN, shifted by a fit to the scale of our DFT code's r²SCAN+rVV10, and partly on a structure that a learned potential relaxed, and DFT didn't."]}, "run_times": {"this_property": ["Our DFT code, r²SCAN single point, 2 runs (20 atoms): 13 s (20 k-points) and 20 s (90 k-points) on 4 vCPUs (AMD EPYC).", "Our DFT code, r²SCAN single point with band energies (20 atoms, 20 k-points, bands at 59 k-points): 11 s on 16 vCPUs (AMD EPYC).", "Our DFT code, r²SCAN single point with band energies, 5 runs (20 atoms): from 13 s (20 k-points, bands at 4 k-points) to 18 s (48 k-points, bands at 4 k-points) on 4 vCPUs (AMD EPYC), summing to 80 s.", "Our DFT code, HSE06 single point with band energies (20 atoms, 32 k-points, bands at 2 k-points): 1.9 min on 32 vCPUs (AMD EPYC).", "Our DFT code, r²SCAN DFPT Γ-point phonons, permittivity and Born charges with their ground state (20 atoms, 32 k-points, 32-point k-mesh for the density and further k-points of its own for the field's response): 2.4 min on 16 vCPUs (AMD EPYC).", "Our DFT code, r²SCAN DFPT Γ-point phonons with their ground state (20 atoms, 126 k-points): 2.1 min on 16 vCPUs (AMD EPYC).", "pydefect, finite-size charge corrections, 36 runs: 2 to 4 s each on 4 vCPUs (AMD EPYC), summing to 92 s.", "Its runs, timed or not, include those on the perfect crystal, and any on an element, but not those behind its hull of competing phases."]}}